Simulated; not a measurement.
{"formula": "Mg4PdAg", "space_group": "P4/mmm", "property": "relaxed structure and formation energy", "method": {"name": "r²SCAN", "program": "dft", "known_error": "On alloys and other crystals with few anions or none in our tests, it missed measured formation enthalpies by 0.05 eV per atom and volumes by 1.5% on average. Its competing phases and elements may have used any of our builds. Put on one zero, their energies agreed within 0.13 meV per atom in nine of ten, but about one magnetic run in fifty ended in another state."}, "notes": ["The hull is built from a list of measured and predicted phases of these elements, in the same method. Most of those were relaxed by a learned potential and then loosely by DFT, which in a few left the potential's cell as it was.", "In our tests the cohesive energies of 22 transition metals missed by 0.4 eV per atom on average, and a compound carries its elements' errors in proportion.", "The states at the Fermi level are averaged over about 0.1 eV.", "A label such as Mg1 counts that element's sites, in the structure's order.", "The formation energy is relative to hcp Mg, fcc Pd (ferromagnetic in r²SCAN, unlike the real metal; the moments lower that metal by about 10 meV per Pd atom) and fcc Ag."], "structure": {"cell": {"a": 3.327, "c": 9.983}, "sites": [["Mg", "2g", 0, 0, 0.341], ["Mg", "2h", 0.5, 0.5, 0.1429], ["Pd", "1a", 0, 0, 0], ["Ag", "1d", 0.5, 0.5, 0.5]], "relaxed_in": "r²SCAN", "before_relaxation": {"source": "a calculated one from the Alexandria database", "space_group": "P4/mmm", "cell": {"a": 3.256, "c": 10.835}, "sites": [["Mg", "2g", 0, 0, 0.3433], ["Mg", "2h", 0.5, 0.5, 0.14], ["Pd", "1a", 0, 0, 0], ["Ag", "1d", 0.5, 0.5, 0.5]]}}, "values": {"formation_energy_eV_per_atom": -0.33, "energy_above_hull_meV_per_atom": 22, "cohesive_energy_eV_per_atom": 2.63, "band_gap_eV": 0.0, "states_at_fermi_level_per_eV_per_atom": 0.28, "unenhanced_sommerfeld_coefficient_mJ_per_K2_per_mol_of_atoms": 0.66, "density_g_per_cm3": 4.68, "volume_Å3_per_atom": 18.42, "magnetic_order": "none", "dimensions_of_bonding": 3, "is_polar": false, "nearest_neighbours_Å": {"Mg–Pd": 2.75, "Mg–Ag": 2.84}, "neighbours": {"Mg1": "4 Ag at 2.84 Å, 9 Mg (4 at 3.07, 1 at 3.18 and 4 at 3.33 Å) and 1 Pd at 3.40 Å", "Mg2": "4 Pd at 2.75 Å and 9 Mg (1 at 2.85, 4 at 3.07 and 4 at 3.33 Å)", "Pd": "10 Mg (8 at 2.75 and 2 at 3.40 Å) and 4 Pd at 3.33 Å", "Ag": "8 Mg at 2.84 Å and 4 Ag at 3.33 Å"}, "lowest_mixture_of_other_formulas": [{"formula": "Mg5Pd2", "space_group": "P6_3/mmc", "share_of_atoms": 0.343, "formation_energy_eV_per_atom": -0.468, "structure_is_from": "the Materials Project"}, {"formula": "MgAg", "space_group": "Pm-3m", "share_of_atoms": 0.333, "formation_energy_eV_per_atom": -0.211, "structure_is_from": "the Materials Project"}, {"formula": "Mg26Pd7", "space_group": "Fm-3", "share_of_atoms": 0.324, "formation_energy_eV_per_atom": -0.366, "structure_is_by_analogy": true}], "energy_above_that_mixture_meV_per_atom": 19}, "notes_on_the_results": {"notes": ["DFT reaches this structure both by itself and after a learned potential has taken the relaxation's first steps. No distortion of lower symmetry was looked for, except any that an order of spins or orbitals brings, so the crystal may be unstable against one.", "The crystal lies 22 meV per atom above another structure of this formula, one built by analogy with a form of Tm₄PdAg, in space group F-43m. That structure has a formation energy of −0.352 eV per atom and 19.0 Å³ per atom, and is listed with 24 atoms in its primitive cell. On its own mesh of k-points, that structure's gap is zero in r²SCAN.", "No lower state came from starting with parallel spins."]}, "run_times": {"relaxation_and_ground_state": ["The learned potential PET-MAD, first guess at the structure, which DFT may not use (6 atoms): 12 s on 4 vCPUs (Intel Xeon).", "r²SCAN single point, 6 runs (6 atoms): from 3 s (288 k-points, light settings) to 5 s (768 k-points) on 4 vCPUs (AMD EPYC), summing to 27 s.", "r²SCAN relaxation, 3 runs (6 atoms): from 4 s (128 k-points, 2 steps) to 7 s (384 k-points, 5 steps) on 4 vCPUs (AMD EPYC), summing to 16 s.", "r²SCAN single point with band energies (6 atoms, 392 k-points, bands at 205 k-points): 9 s on 4 vCPUs (AMD EPYC).", "Together these used 4.3 vCPU-minutes."]}}